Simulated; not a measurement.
{"formula": "K2NaSbCl6", "space_group": "P2_1/c", "property": "band gap", "method": {"name": "HSE06, without phonons or spin–orbit coupling, but for the values that name the coupling", "program": "dft"}, "notes": ["HSE06's band edges were sought on its k-mesh, at points where the ground state's bands lie at or near their edges, and where its own levels pointed to a narrower gap. So a place that symmetry doesn't fix is usually taken from those bands, and is only rough.", "The change that spin–orbit coupling makes to the gap is from HSE06 made self-consistent with it.", "Coordinates of k are in the reciprocal axes of the conventional cell."], "caution": "The crystal's structure or ground state is in some doubt; see the notes after the results.", "values": {"band_gap_eV": 4.19, "gap_type": "indirect", "valence_top_at": "near k = (0, 0.22, 0)", "conduction_bottom_at": "zone-boundary point k = (0.5, 0, −1)", "least_direct_gap_eV": 4.27, "least_direct_gap_at": "zone-boundary point k = (0.5, 0, −1)", "band_gap_with_spin_orbit_eV": 4.01, "least_direct_gap_with_spin_orbit_eV": 4.09}, "structure": {"cell": {"a": 7.071, "b": 7.582, "c": 12.541, "beta": 124.98}, "sites": [["K", "4e", 0.2787, 0.0826, 0.7492], ["Na", "2a", 0, 0, 0], ["Sb", "2d", 0.5, 0, 0.5], ["Cl", "4e", 0.1457, 0.0272, 0.2531], ["Cl", "4e", 0.2443, 0.688, 0.0521], ["Cl", "4e", 0.3716, 0.2013, 0.053]], "relaxed_in": "r²SCAN+rVV10", "starting_structure": "a calculated one from the Open Quantum Materials Database"}, "ground_state": {"method": "r²SCAN+rVV10", "program": "dft", "energy_above_hull_meV_per_atom": 14, "band_gap_eV": 3.64, "band_gap_with_spin_orbit_eV": 3.47, "magnetic_order": "none"}, "notes_on_the_results": {"notes": ["The remaining notes are on the crystal's structure and ground state.", "Learned potentials relaxed some other structures of this formula and put them higher, and DFT didn't calculate them, so one may still be lower."], "on_the_method": {"known_error": "In our tests on ten ionic halides to which it gave 4 to 6 eV, HSE06 was 1.1 to 2.6 eV narrower than the measured band gap."}}, "run_times": {"this_property": ["HSE06 single point with band energies, 2 runs (20 atoms): 16 s (12 k-points, bands at 8 k-points) and 16 s (8 k-points, bands at 2 k-points) on 16 vCPUs.", "HSE06+SOC single point with band energies (20 atoms, 8 k-points, bands at 2 k-points): 1.9 min on 32 vCPUs (Intel Xeon).", "Together these used 68 vCPU-minutes."]}}